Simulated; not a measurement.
{"material": "amorphous SiO₂/largely crystalline HfO₂ with an oxide layer of 50% C and 50% Gd", "family": "dipole layers between amorphous silica and largely crystalline hafnia", "design": {"dopant": "Gd", "codopant": "C", "share": 50}, "added_cations_1e14_per_cm2": {"C": 3.63, "Gd": 3.63}, "method": "Learned potentials made this structure. NEP89 quenched the two films, and PET-MAD relaxed them, and then, with every mass set to 25 u, melted the middle of the stack at 5000 K, held it at 3200 K for 4.5 ps, cooled it to 1400 K in 9 ps and then to 100 K, and relaxed it. r²SCAN in VASP at 420 eV (PAW, Γ point, dipole correction) then relaxed it for up to 12 steps, towards 0.12 eV/Å. Atoms tagged 0 stayed where the potentials put them, and those tagged 2 moved as one body. A threshold shift is the vacuum step of a blank, which is the same stack with a layer of HfO₂, less this stack's. The learned potential is poor for open 4f shells, so it melted Y in place of Gd, and only the DFT relaxation tells the two apart. There Gd is trivalent, with its 4f electrons held in the core, so their levels are left out of the gap. In trials with C alone, no chain of bonds joined the silica to the hafnia in 12 of 16 cells. The shift of such a cell is that of two separate faces with the oxide between them, and not of a bonded gate stack. About half of the carbon was free CO₂. Our DFT code has no PAW file of Eu, Gd or Yb with 4f in the core, so VASP calculated these cells. The undoped ones are our DFT code's.", "check_against_measurements": "This method missed its check: for six elements, differences between mean shifts were 0.32 V off, where 0.25 was allowed and predicting no change gives 0.44. That supports a large change's direction, and not its size. The other quantities are unchecked. No measured shift was compared for C. Measured with Gd alone, in other stacks: about −0.35 V from a cap of unknown dose, though +0.11 V without the gate's silicon overlayer (Caraveo-Frescas et al., Applied Physics Letters, 2012).", "limits": "There is no silicon channel, gate metal or fixed charge, and the layer was put at the interface by hand. The potentials have no explicit long-range electrostatics. PET-MAD's energies favour large dipoles more than r²SCAN's do, so it probably exaggerates differences between layers. The slab's free faces can set its gap. The melt's height is fixed by an assumed volume for each oxide, which the added thickness mostly repeats.", "note": "This is one small glass. Its step scatters from glass to glass by 0.6 to 1.2 V, depending on the layer, so only the mean of many is a prediction. A state's shares are of its weight inside VASP's PAW spheres, and another division would give other shares.", "zero_of_the_shifts": "The blank only adds HfO₂ to HfO₂, which should shift nothing, yet its vacuum step lies 0.26 ± 0.05 V from that of the stack with no layer, for an unknown cause. So the zero of these shifts is unsure by about that much, and those from the blank were mostly more negative than the measured ones.", "threshold_shift_of_all_cells_V": {"mean": -0.53, "standard_error": 0.09, "cells": 125, "mean_from_the_stack_with_no_layer": -0.276}, "r2SCAN": {"vacuum_step_hafnia_less_silica_eV": 0.143, "slab_gap_eV": 3.757, "highest_filled_state_shares": {"O": 0.93, "Si": 0.0, "Hf": 0.07, "Gd": 0.0, "C": 0.0}, "lowest_empty_state_shares": {"O": 0.55, "Si": 0.43, "Hf": 0.0, "Gd": 0.02, "C": 0.0}, "threshold_shift_V": -1.118, "largest_force_left_eV_per_angstrom": 0.538, "dopants": {"C": {"effective_coordination_number": 2.73, "oxygen_bond_angstrom": 1.259, "share_of_its_oxygens_on_Si": 0.0, "share_of_its_oxygens_on_Hf": 0.45}, "Gd": {"effective_coordination_number": 5.22, "oxygen_bond_angstrom": 2.28, "share_of_its_oxygens_on_Si": 0.15, "share_of_its_oxygens_on_Hf": 0.6}}, "Si_O_Si_bridges": 47, "oxygens_on_one_Si": 2, "O_O_bonds": 0}, "structure_from_the_learned_potentials": {"cell_angstrom": [10.5, 10.5, 30.0], "elements": "O O O O O O Si O Si Si Si O O O O O Si Si Si O O O O O O Si Si Si O O O Si O O O O Si O O O O Si O O O O Si Si O O Si Si O O Si O O O O O Si Si Si Si O O O Si O O O Si O O Hf O O Hf O Hf O O O Hf O Hf O O O O Hf O Hf Hf Hf Hf O O O O O O Hf O O O Hf O Hf O O O O Hf O O Hf Hf O O O Hf O O Hf O Hf O O O Hf Hf O O O Hf Hf O O O O Hf O O Gd C Gd C C O C O O O O O O Gd O O O O O Gd O O", "tags": "1011100110110100010100100110001000010111100100001000111100111110010101012111221222212211122121112112112221111211222212122112211221112212211122211111111111111111111111", "positions_angstrom": [[7.65, 2.601, 9.937], [5.072, 6.774, 6.583], [5.867, 5.745, 9.851], [8.202, 4.273, 11.895], [3.45, 8.475, 12.231], [7.881, 7.636, 6.246], [1.552, 8.604, 6.588], [6.061, 8.123, 11.141], [4.266, 5.452, 9.821], [4.148, 9.952, 6.421], [8.315, 0.255, 11.805], [3.595, 6.784, 10.434], [2.979, 3.093, 6.49], [3.772, 3.471, 13.602], [3.766, 5.393, 8.313], [9.77, 1.144, 8.678], [4.413, 2.364, 6.722], [6.131, 8.927, 12.618], [8.202, 1.289, 9.082], [3.813, 4.237, 10.813], [1.189, 4.68, 8.072], [5.832, 3.13, 6.414], [2.107, 0.059, 12.279], [2.469, 7.542, 7.453], [9.342, 5.638, 5.525], [0.754, 6.912, 11.646], [3.627, 10.073, 11.821], [9.357, 4.074, 5.972], [6.7, 7.83, 8.438], [0.802, 9.751, 7.452], [0.914, 6.688, 10.053], [0.252, 5.694, 8.933], [4.373, 0.968, 5.874], [9.897, 6.681, 7.933], [2.63, 5.498, 5.99], [8.13, 6.695, 10.502], [3.447, 0.871, 8.875], [7.751, 1.67, 12.348], [0.751, 9.89, 10.044], [5.855, 3.414, 11.989], [10.018, 5.972, 12.19], [7.42, 2.819, 6.694], [1.883, 1.278, 8.692], [4.541, 5.826, 12.741], [0.444, 3.66, 5.884], [4.423, 2.023, 8.31], [1.805, 4.212, 6.615], [0.62, 0.262, 8.691], [7.651, 9.545, 12.624], [3.784, 10.035, 8.014], [9.432, 7.019, 6.392], [6.34, 7.835, 6.86], [5.103, 10.241, 12.491], [9.776, 4.764, 9.84], [6.663, 7.173, 9.958], [2.01, 6.349, 12.504], [8.34, 2.939, 5.286], [7.462, 1.465, 7.627], [5.867, 8.042, 13.924], [3.767, 0.345, 10.389], [4.457, 4.157, 12.354], [8.936, 5.411, 11.055], [3.498, 6.885, 12.036], [3.541, 6.37, 7.038], [8.438, 3.956, 7.37], [7.976, 0.092, 10.186], [2.795, 9.296, 5.716], [7.31, 2.969, 11.498], [5.598, 9.187, 6.296], [9.917, 0.304, 12.085], [0.24, 7.899, 5.849], [0.722, 9.965, 11.654], [7.801, 3.121, 22.696], [1.312, 1.752, 20.192], [2.586, 6.448, 20.566], [6.565, 4.901, 17.744], [7.8, 10.122, 22.697], [3.962, 1.367, 23.194], [9.201, 8.25, 17.376], [1.297, 6.616, 24.289], [7.844, 1.369, 24.654], [10.329, 6.618, 22.895], [10.328, 3.118, 22.897], [4.977, 1.308, 19.29], [2.592, 4.867, 24.665], [1.297, 3.116, 24.289], [9.003, 1.324, 21.065], [0.741, 9.809, 19.477], [6.425, 1.004, 20.701], [7.844, 4.869, 24.652], [6.552, 3.116, 24.283], [3.207, 8.41, 20.928], [9.214, 4.867, 23.181], [2.228, 3.484, 20.613], [4.821, 4.55, 18.667], [7.51, 9.779, 20.678], [0.151, 1.367, 24.709], [8.569, 10.043, 18.947], [4.172, 6.564, 19.082], [5.405, 1.366, 24.714], [9.471, 7.5, 14.504], [6.109, 8.51, 20.177], [1.298, 10.116, 24.289], [0.15, 4.868, 24.711], [2.551, 6.62, 22.707], [3.82, 4.831, 21.062], [8.136, 3.838, 17.186], [9.15, 8.625, 21.03], [2.351, 10.33, 20.558], [10.327, 10.116, 22.898], [8.702, 4.849, 15.64], [3.715, 1.42, 20.969], [5.075, 10.117, 22.902], [6.551, 6.616, 24.282], [2.592, 1.37, 24.666], [5.404, 8.366, 24.714], [4.79, 8.521, 18.689], [9.214, 1.367, 23.182], [5.722, 3.307, 19.958], [2.549, 3.121, 22.706], [7.802, 6.621, 22.696], [7.54, 2.728, 20.621], [8.146, 2.416, 18.752], [2.592, 8.369, 24.663], [3.964, 8.366, 23.192], [4.446, 2.638, 17.881], [2.452, 6.22, 17.408], [5.404, 4.866, 24.714], [7.844, 8.368, 24.651], [2.622, 4.536, 18.803], [10.044, 8.203, 19.176], [7.571, 9.448, 17.271], [0.15, 8.366, 24.711], [5.075, 3.117, 22.902], [9.302, 6.415, 19.918], [6.551, 10.116, 24.284], [9.215, 8.367, 23.181], [1.157, 5.014, 20.994], [8.851, 4.438, 20.74], [6.254, 7.967, 17.245], [5.076, 6.616, 22.9], [3.962, 4.866, 23.193], [2.549, 10.123, 22.707], [1.375, 7.129, 18.975], [3.761, 2.911, 15.743], [9.245, 5.184, 19.729], [5.253, 6.879, 15.686], [0.718, 2.522, 16.187], [9.849, 8.573, 14.744], [3.615, 10.216, 19.002], [6.547, 1.353, 15.742], [10.208, 9.647, 14.952], [7.324, 0.29, 15.775], [4.059, 5.053, 16.544], [9.512, 4.664, 18.595], [0.637, 3.168, 15.081], [5.994, 10.357, 18.238], [10.405, 5.185, 14.583], [3.646, 7.769, 16.827], [0.478, 8.422, 12.107], [1.846, 2.031, 16.536], [10.184, 2.38, 16.956], [1.229, 5.983, 15.972], [10.052, 1.259, 19.067], [7.074, 2.483, 16.027], [5.336, 1.27, 15.42]]}, "structure_after_r2SCAN": {"cell_angstrom": [10.5, 10.5, 30.0], "elements": "O O O O O O Si O Si Si Si O O O O O Si Si Si O O O O O O Si Si Si O O O Si O O O O Si O O O O Si O O O O Si Si O O Si Si O O Si O O O O O Si Si Si Si O O O Si O O O Si O O Hf O O Hf O Hf O O O Hf O Hf O O O O Hf O Hf Hf Hf Hf O O O O O O Hf O O O Hf O Hf O O O O Hf O O Hf Hf O O O Hf O O Hf O Hf O O O Hf Hf O O O Hf Hf O O O O Hf O O Gd C Gd C C O C O O O O O O Gd O O O O O Gd O O", "tags": "1011100110110100010100100110001000010111100100001000111100111110010101012111221222212211122121112112112221111211222212122112211221112212211122211111111111111111111111", "positions_angstrom": [[7.642, 2.61, 9.931], [5.072, 6.774, 6.583], [5.92, 5.743, 9.823], [8.193, 4.316, 11.869], [3.479, 8.488, 12.195], [7.881, 7.636, 6.246], [1.552, 8.604, 6.588], [6.091, 8.15, 11.115], [4.32, 5.47, 9.791], [4.148, 9.952, 6.421], [8.34, 0.288, 11.8], [3.676, 6.81, 10.407], [2.979, 3.093, 6.49], [3.487, 3.389, 13.295], [3.766, 5.393, 8.313], [9.77, 1.144, 8.678], [4.413, 2.364, 6.722], [6.153, 8.96, 12.592], [8.202, 1.289, 9.082], [3.856, 4.227, 10.703], [1.189, 4.68, 8.072], [5.832, 3.13, 6.414], [2.128, 0.078, 12.265], [2.469, 7.542, 7.453], [9.342, 5.638, 5.525], [0.786, 6.928, 11.62], [3.647, 10.087, 11.815], [9.357, 4.074, 5.972], [6.7, 7.83, 8.438], [0.802, 9.751, 7.452], [0.933, 6.687, 10.024], [0.252, 5.694, 8.933], [4.373, 0.968, 5.874], [9.897, 6.681, 7.933], [2.63, 5.498, 5.99], [8.16, 6.728, 10.441], [3.447, 0.871, 8.875], [7.804, 1.716, 12.34], [0.768, 9.888, 10.034], [5.842, 3.407, 11.996], [10.012, 6.004, 12.099], [7.42, 2.819, 6.694], [1.883, 1.278, 8.692], [4.529, 5.784, 12.719], [0.444, 3.66, 5.884], [4.423, 2.023, 8.31], [1.805, 4.212, 6.615], [0.62, 0.262, 8.691], [7.666, 9.586, 12.602], [3.784, 10.035, 8.014], [9.432, 7.019, 6.392], [6.34, 7.835, 6.86], [5.131, 10.272, 12.446], [9.77, 4.744, 9.804], [6.677, 7.193, 9.951], [2.049, 6.349, 12.423], [8.34, 2.939, 5.286], [7.462, 1.465, 7.627], [5.885, 8.054, 13.86], [3.777, 0.356, 10.378], [4.403, 4.124, 12.262], [8.926, 5.428, 10.988], [3.529, 6.897, 12.01], [3.541, 6.37, 7.038], [8.438, 3.956, 7.37], [7.977, 0.104, 10.187], [2.795, 9.296, 5.716], [7.3, 2.993, 11.497], [5.598, 9.187, 6.296], [9.944, 0.332, 12.053], [0.24, 7.899, 5.849], [0.745, 9.977, 11.647], [7.257, 3.299, 21.945], [0.692, 1.894, 19.516], [1.92, 6.605, 19.851], [5.71, 5.123, 17.071], [7.256, 10.3, 21.946], [3.418, 1.545, 22.443], [8.581, 8.411, 16.658], [0.752, 6.794, 23.538], [7.3, 1.547, 23.903], [9.784, 6.796, 22.144], [9.784, 3.296, 22.146], [4.399, 1.459, 18.697], [2.047, 5.045, 23.914], [0.753, 3.294, 23.538], [8.449, 1.496, 20.3], [0.178, 9.982, 18.716], [5.842, 1.213, 20.108], [7.3, 5.047, 23.901], [6.007, 3.294, 23.532], [2.62, 8.58, 20.152], [8.67, 5.046, 22.43], [1.557, 3.629, 19.952], [4.048, 4.689, 18.169], [6.929, 10.004, 19.949], [-0.394, 1.545, 23.958], [8.012, 10.193, 18.211], [3.54, 6.714, 18.478], [4.86, 1.544, 23.964], [9.025, 7.67, 14.085], [5.472, 8.734, 19.679], [0.753, 10.294, 23.538], [-0.394, 5.046, 23.96], [2.006, 6.798, 21.957], [3.212, 4.937, 20.292], [7.207, 3.954, 16.535], [8.568, 8.813, 20.286], [1.747, 10.505, 19.837], [9.783, 10.294, 22.147], [7.643, 5.057, 14.992], [3.112, 1.589, 20.282], [4.531, 10.295, 22.151], [6.007, 6.794, 23.532], [2.047, 1.548, 23.915], [4.86, 8.544, 23.963], [4.186, 8.669, 18.176], [8.67, 1.545, 22.431], [5.203, 3.479, 19.245], [2.005, 3.299, 21.955], [7.258, 6.799, 21.945], [6.988, 2.888, 19.918], [7.493, 2.545, 18.016], [2.048, 8.547, 23.912], [3.419, 8.544, 22.441], [3.592, 2.79, 17.448], [1.893, 6.474, 16.735], [4.86, 5.045, 23.963], [7.299, 8.546, 23.9], [1.887, 4.783, 18.182], [9.447, 8.416, 18.457], [6.92, 9.572, 16.606], [-0.394, 8.544, 23.96], [4.531, 3.295, 22.151], [8.805, 6.6, 19.191], [6.007, 10.294, 23.533], [8.671, 8.545, 22.43], [0.526, 5.167, 20.371], [8.222, 4.634, 19.96], [5.743, 8.054, 16.911], [4.531, 6.794, 22.149], [3.418, 5.044, 22.442], [2.005, 10.301, 21.956], [0.775, 7.344, 18.298], [2.843, 2.958, 15.362], [8.559, 5.403, 18.951], [5.019, 6.631, 15.411], [0.008, 2.673, 15.722], [9.592, 8.623, 14.488], [3.044, 10.402, 18.33], [5.633, 1.409, 15.219], [10.165, 9.611, 14.73], [6.521, 0.442, 15.171], [3.294, 5.115, 15.991], [8.607, 4.945, 17.754], [0.47, 3.411, 14.734], [5.467, 10.51, 17.702], [9.608, 5.281, 14.327], [3.225, 7.868, 16.24], [0.502, 8.432, 12.078], [0.833, 1.916, 16.356], [9.276, 2.742, 16.095], [0.511, 6.363, 15.424], [9.504, 1.426, 18.232], [6.071, 2.615, 15.443], [4.404, 1.2, 15.054]]}, "run_times": ["melt and quench of 2 cells with the learned potential PET-MAD, 64 runs (166 atoms): 3,452 to 7,091 s each on 4 vCPUs (AMD EPYC).", "r²SCAN relaxation in VASP, 126 runs (166 atoms): 1,033 to 8,499 s each on 16 vCPUs (AMD EPYC, Intel Xeon).", "HSE06 single point in VASP, 4 runs (166 atoms): 1,476 to 3,916 s each on 16 vCPUs (AMD EPYC)."]}